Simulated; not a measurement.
{"formula": "C8H26O4Pt2", "space_group": "P-1", "property": "effective masses", "method": {"name": "r²SCAN+rVV10 without spin–orbit coupling or phonons, as the bare bands' conductivity masses, averaged over each edge's carriers at 300 K", "program": "The DFT code and BoltzTraP2 26.3.1"}, "notes": ["A carrier's mass is the harmonic mean over directions.", "The distance to the next band is the least at one k-point, among the states within 0.1 eV of the edge.", "A density-of-states mass gives the effective density of states at 300 K, and can lie under the conductivity mass where a band isn't parabolic.", "Spin–orbit coupling on its heavy atoms can change the masses markedly.", "Values are capped at 50 mₑ. A heavier mass is only rough, and the interpolation's noise can make it far too light.", "Coordinates of k are in the reciprocal axes of the conventional cell.", "The remaining notes are on the crystal's structure and ground state.", "In a crystal of molecules, the gap in r²SCAN+rVV10 was typically 35 to 45% narrower than by G₀W₀ in our tests."], "caution": "Some of these results are doubtful; see the notes after them.", "values": {"electron_mass_mₑ": 2.8, "electron_masses_by_direction_mₑ": {"at 14° from the normal to the ac plane": 1.7, "at 13° from a": 3.0, "at 21° from c": 7.6}, "electron_density_of_states_mass_mₑ": 3.6, "effective_density_of_conduction_states_at_300_K_per_cm3": 1.7e+20, "conduction_bottom_at": "zone-boundary point k = (0.5, 0, 0)", "distance_to_the_next_conduction_band_eV": 0.04, "hole_mass_mₑ": 39, "hole_masses_by_direction_mₑ": {"at 17° from b": 24, "at 16° from the normal to the bc plane": 47, "at 13° from c": "over 50"}, "hole_density_of_states_mass_mₑ": 10, "effective_density_of_valence_states_at_300_K_per_cm3": 8.3e+20, "valence_top_at": "zone-boundary point k = (0.5, 0, 0.5)", "distance_to_the_next_valence_band_eV": 0.05}, "structure": {"cell": {"a": 8.752, "b": 9.046, "c": 9.615, "alpha": 72.05, "beta": 63.39, "gamma": 81.18}, "sites": [["Pt", "2i", 0.0336, 0.0503, 0.1358], ["Pt", "2i", 0.2287, 0.2414, 0.7503], ["H", "2i", 0.0418, 0.2058, 0.516], ["H", "2i", 0.0395, 0.6759, 0.005], ["H", "2i", -0.0295, 0.3736, 0.588], ["H", "2i", 0.0784, 0.9482, 0.5636], ["H", "2i", 0.1001, 0.76, 0.6846], ["H", "2i", 0.0908, 0.5095, 0.7027], ["H", "2i", 0.1762, 0.7741, 0.3514], ["H", "2i", 0.1769, 0.3941, 0.2582], ["H", "2i", 0.1523, 0.4229, 0.0211], ["H", "2i", 0.2141, 0.0509, 0.2927], ["H", "2i", 0.246, 0.4852, 0.5112], ["H", "2i", 0.2475, 0.9082, 0.6246], ["H", "2i", 0.2969, 0.1844, 0.0967], ["H", "2i", 0.3378, 0.8186, 0.8018], ["H", "2i", 0.2848, 0.5734, 0.1647], ["H", "2i", 0.3354, -0.0189, 0.1192], ["H", "2i", 0.3041, 0.1758, 0.4807], ["H", "2i", 0.3116, 0.5357, 0.6407], ["H", "2i", 0.3851, 0.4074, 0.0967], ["H", "2i", 0.2933, 0.7984, 0.0055], ["H", "2i", 0.4145, 0.3754, 0.8242], ["H", "2i", 0.4415, 0.9395, 0.8466], ["H", "2i", 0.4641, 0.2973, 0.45], ["H", "2i", 0.4617, 0.0975, 0.5546], ["H", "2i", 0.4786, 0.1771, 0.8331], ["H", "2i", 0.4535, 0.6796, 0.3565], ["C", "2i", 0.0448, 0.7519, 0.3793], ["C", "2i", 0.1146, 0.8843, 0.6609], ["C", "2i", 0.243, 0.0697, 0.1657], ["C", "2i", 0.2205, 0.4685, 0.6371], ["C", "2i", 0.2625, 0.4692, 0.1427], ["C", "2i", 0.3217, 0.882, 0.8878], ["C", "2i", 0.3812, 0.1995, 0.5345], ["C", "2i", 0.4413, 0.2841, 0.7632], ["O", "2i", -0.0093, 0.18, 0.7567], ["O", "2i", 0.068, 0.2731, 0.9952], ["O", "2i", 0.1903, 0.5158, 0.0294], ["O", "2i", 0.1859, 0.9937, 0.9004]], "relaxed_in": "r²SCAN+rVV10", "starting_structure": "a measured one from the Crystallography Open Database"}, "ground_state": {"method": "r²SCAN+rVV10", "program": "dft", "energy_above_hull_meV_per_atom": 181, "magnetic_order": "none"}, "notes_on_the_results": {"notes": ["Holes, whose edge lies at the zone-boundary point k = (0.5, 0, 0.5): 23.7 mₑ at 17° from b, 47.1 at 16° from the normal to the bc plane and 77 at 13° from c, with a harmonic mean of 39.2. Their density-of-states mass, with all bands and valleys, is 10.3 mₑ. At the edge's own wavevector, the next band lies 0.15 eV lower. Among the states within 0.1 eV of the edge, that vertical distance falls to about 0.05 eV.", "The remaining notes are on the crystal's structure and ground state.", "Its volume ends 5% smaller than in the measured structure from which it began. The calculation leaves out thermal and zero-point expansion."], "on_the_method": {"known_error": "We have no test on crystals of molecules or on bands as narrow as its holes', whose masses depend strongly on the functional, and whose real carriers often hop as small polarons."}}, "run_times": {"this_property": ["r²SCAN+rVV10 single point with band energies, 6 runs (80 atoms, 18 k-points): from 9 s (bands at 1 k-point) to 73 s (bands at 320 k-points) on 16 vCPUs, summing to 4.3 min.", "BoltzTraP2, band interpolation and Boltzmann transport (80 atoms, 8 bands, 403 irreducible k-points): 4 s on 4 vCPUs (Intel Xeon).", "Together these used 69 vCPU-minutes."]}}